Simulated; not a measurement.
{"formula": "Ba3SnS4", "space_group": "Pmm2", "property": "Raman spectrum", "method": {"name": "harmonic modes at Γ, from force constants by displacements in r²SCAN+rVV10, and Born charges and Raman tensors by perturbation theory in r²SCAN, with Placzek's formula for a powder's areas at 532 nm and 300 K, off resonance", "program": "The DFT code, with our own scripts for the modes, their symmetries and their areas", "known_error": "In our tests on 40 insulators, half of 110 measured Raman lines were met within 1.4%, and nine in ten within 7%; the line of largest area was the one that is measured strongest in 8 of 10 crystals (whose spectra we took from memory), and no efficiency was set against a measured one."}, "notes": ["Strongest means of largest area. Widths aren't calculated, and a narrow line may stand taller.", "Only a few kinds of bond are examined in naming a mode's motion, so it may also stretch others.", "Stability away from Γ wasn't calculated.", "The values leave out spin–orbit coupling."], "caution": "Some of these results are doubtful; see the notes after them.", "structure": {"cell": {"a": 4.433, "b": 12.254, "c": 4.528}, "sites": [["Ba", "1a", 0, 0, 0], ["Ba", "2h", 0.5, 0.2626, 0.5027], ["Sn", "1b", 0, 0.5, 0.9447], ["S", "1c", 0.5, 0, 0.4981], ["S", "1d", 0.5, 0.5, 0.2713], ["S", "2g", 0, 0.2591, 1.0041]], "relaxed_in": "r²SCAN+rVV10", "starting_structure": "a calculated one from the Open Quantum Materials Database"}, "values": {"lines_allowed_by_symmetry": 21, "strongest_line_cm-1": 138, "strongest_line_percent_of_area": 38, "strongest_line_efficiency_1e-9_per_cm_per_sr": 2900, "total_efficiency_1e-9_per_cm_per_sr": 7700, "lines": [{"frequency_cm-1": 35, "symmetry": "B2", "area_percent_of_strongest": null, "kinetic_energy_and_motion": "Ba 80%, S 20%"}, {"frequency_cm-1": 42, "symmetry": "A1", "area_percent_of_strongest": null, "kinetic_energy_and_motion": "Sn 44%, Ba 33%, S 23%"}, {"frequency_cm-1": 44, "symmetry": "A2", "area_percent_of_strongest": null, "kinetic_energy_and_motion": "Ba 87%"}, {"frequency_cm-1": 46, "symmetry": "B1", "area_percent_of_strongest": null, "kinetic_energy_and_motion": "Ba 41%, Sn 39%, S 20%"}, {"frequency_cm-1": 54, "symmetry": "B2", "area_percent_of_strongest": 7, "kinetic_energy_and_motion": "Sn 71%, S 23%; stretches Sn–S"}, {"frequency_cm-1": 59, "symmetry": "A1", "area_percent_of_strongest": 2, "kinetic_energy_and_motion": "Ba 83%"}, {"frequency_cm-1": 60, "symmetry": "B1", "area_percent_of_strongest": 4, "kinetic_energy_and_motion": "Ba 66%, Sn 19%"}, {"frequency_cm-1": 99, "symmetry": "B2", "area_percent_of_strongest": 1, "kinetic_energy_and_motion": "Ba 89%"}, {"frequency_cm-1": 104, "symmetry": "A1", "area_percent_of_strongest": 8, "kinetic_energy_and_motion": "Ba 84%"}, {"frequency_cm-1": 123, "symmetry": "B2", "area_percent_of_strongest": 27, "kinetic_energy_and_motion": "S 55%, Ba 38%"}, {"frequency_cm-1": 138, "symmetry": "B1", "area_percent_of_strongest": 100, "kinetic_energy_and_motion": "S 76%, Sn 24%; stretches Sn–S"}, {"frequency_cm-1": 167, "symmetry": "B1", "area_percent_of_strongest": 9, "kinetic_energy_and_motion": "S 84%, Ba 16%"}, {"frequency_cm-1": 169, "symmetry": "A1", "area_percent_of_strongest": 5, "kinetic_energy_and_motion": "S 83%, Ba 17%"}, {"frequency_cm-1": 171, "symmetry": "B2", "area_percent_of_strongest": 2, "kinetic_energy_and_motion": "S 85%, Ba 15%"}, {"frequency_cm-1": 176, "symmetry": "A1", "area_percent_of_strongest": 7, "kinetic_energy_and_motion": "S 86%"}, {"frequency_cm-1": 179, "symmetry": "A2", "area_percent_of_strongest": 1, "kinetic_energy_and_motion": "S 87%"}, {"frequency_cm-1": 179, "symmetry": "B1", "area_percent_of_strongest": 6, "kinetic_energy_and_motion": "S 86%"}, {"frequency_cm-1": 188, "symmetry": "B2", "area_percent_of_strongest": 12, "kinetic_energy_and_motion": "S 95%"}, {"frequency_cm-1": 195, "symmetry": "A1", "area_percent_of_strongest": 54, "kinetic_energy_and_motion": "S 79%, Sn 20%; stretches Sn–S"}, {"frequency_cm-1": 226, "symmetry": "A1", "area_percent_of_strongest": 10, "kinetic_energy_and_motion": "S 89%; stretches Sn–S"}, {"frequency_cm-1": 246, "symmetry": "B2", "area_percent_of_strongest": 12, "kinetic_energy_and_motion": "S 92%"}], "optical_modes_by_where_symmetry_allows_them": {"Raman": "2A2", "Raman and infrared": "7A1 + 5B1 + 7B2"}, "mean_electronic_permittivity": 6.11}, "ground_state": {"method": "r²SCAN+rVV10", "program": "dft", "energy_above_hull_meV_per_atom": 53, "magnetic_order": "none"}, "notes_on_the_results": {"notes": ["Its lines under 50 cm⁻¹ aren't counted among the strongest, in the shares or in the efficiencies. They lie close to the laser's own line, and their areas go nearly as the inverse square of an unsure frequency. As calculated, and in percent of the strongest line above 50 cm⁻¹, those areas are 1 at 35, 4 at 42, under 1 at 44 and 4 at 46 cm⁻¹.", "In the vibration at 138 cm⁻¹, with the largest move of an atom taken as 0.1 Å, the first-order changes of length include −0.11 to +0.11 Å for Sn–S (2.66 to 2.96 Å long, and changing most at 2.66).", "For the three strongest lines above 50 cm⁻¹, the sites with at least 15% of the kinetic energy are: S2 (75%) and Sn (24%) in the B1 line at 138 cm⁻¹; S2 (52%), S3 (27%) and Sn (20%) in the A1 line at 195 cm⁻¹; S3 (52%) and Ba1 (27%) in the B2 line at 123 cm⁻¹. An element's sites are numbered in the structure's order.", "With a least direct gap of only 0.99 eV in r²SCAN+rVV10, the Raman strengths are rough, and in our test a gap of 1.2 eV gave ZnO the wrong strongest line. They grow fast as a gap narrows, so any error in the gap shows in them, and a laser of 2.33 eV that is near the real gap, or above it, gives other strengths, by resonance.", "Polar modes are given at their transverse frequencies, with only the Raman area that is scattered within about 15 cm⁻¹ of those. Their longitudinal and oblique waves scatter at other frequencies, up to 262 cm⁻¹, and are left out of the lines, the total and the shares.", "The remaining notes are on the crystal's structure and ground state.", "Learned potentials relaxed some other structures of this formula and put them higher, and DFT didn't calculate them, so one may still be lower.", "At its size, the gap in r²SCAN+rVV10 is typically 20 to 40% too narrow, by our tests, and can be under half the real one."]}, "run_times": {"this_property": ["r²SCAN+rVV10 finite-difference Γ-point phonons with their ground state, 2 runs (8 atoms): 81 s (100 k-points) and 5.2 min (378 k-points) on 16 vCPUs (Intel Xeon).", "r²SCAN DFPT permittivity and Born charges with their ground state (8 atoms, 100 k-points, 400-point k-mesh for the density and further k-points of its own for the field's response): 37 s on 16 vCPUs (Intel Xeon).", "r²SCAN DFPT Raman tensors and χ⁽²⁾ with their ground state (8 atoms, 50 k-points, 440-point k-mesh for the density and further k-points of its own for the field's response): 9.3 min on 16 vCPUs (Intel Xeon).", "Together these used 4.4 vCPU-hours."]}}